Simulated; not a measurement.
{"formula": "Sc3SiC3", "space_group": "Cmcm", "property": "relaxed structure and formation energy", "method": {"name": "r²SCAN", "program": "dft", "known_error": "On alloys and other crystals with few anions or none in our tests, it missed measured formation enthalpies by 0.05 eV per atom and volumes by 1.5% on average. Its competing phases and elements may have used any of our builds. Put on one zero, their energies agreed within 0.13 meV per atom in nine of ten, but about one magnetic run in fifty ended in another state."}, "notes": ["A learned potential took the relaxation's first steps, and DFT finished it. No distortion of lower symmetry was looked for, except any that an order of spins or orbitals brings, so the crystal may be unstable against one.", "The hull is built from a list of measured and predicted phases of these elements, in the same method. Most of those were relaxed by a learned potential and then loosely by DFT, which in a few left the potential's cell as it was.", "In our tests the cohesive energies of 22 transition metals missed by 0.4 eV per atom on average, and a compound carries its elements' errors in proportion.", "The states at the Fermi level are averaged over about 0.1 eV.", "A label such as Sc1 counts that element's sites, in the structure's order.", "The formation energy is relative to hcp Sc (ferromagnetic in r²SCAN, unlike the real metal; the moments lower that metal by about 40 meV per Sc atom), diamond Si and graphite.", "Our list of phases has no other structure of this formula, so none was compared."], "values": {"formation_energy_eV_per_atom": -0.61, "energy_above_hull_meV_per_atom": 11, "cohesive_energy_eV_per_atom": 6.27, "band_gap_eV": 0.0, "states_at_fermi_level_per_eV_per_atom": 0.25, "unenhanced_sommerfeld_coefficient_mJ_per_K2_per_mol_of_atoms": 0.59, "density_g_per_cm3": 3.56, "volume_Å3_per_atom": 13.26, "magnetic_order": "none", "dimensions_of_bonding": 3, "is_polar": false, "nearest_neighbours_Å": {"Si–C": 1.85, "Sc–C": 2.18}, "neighbours": {"Sc1": "5 C (1 at 2.18, 2 at 2.32 and 2 at 2.36 Å), 2 Si at 3.05 Å and 10 Sc at 3.12 to 3.26 Å", "Sc2": "5 C at 2.23 to 2.57 Å, 3 Si (1 at 2.89 and 2 at 3.05 Å) and 9 Sc at 3.15 to 3.70 Å [1 more Si at 3.58 Å]", "Si": "3 C (2 at 1.85 and 1 at 1.88 Å) and 8 Sc (2 at 2.89 and 6 at 3.05 Å) [SiC₃ trigonal plane]", "C1": "1 Si at 1.88 Å and 5 Sc (1 at 2.18, 2 at 2.23 and 2 at 2.32 Å)", "C2": "1 Si at 1.85 Å and 5 Sc at 2.32 to 2.57 Å"}, "lowest_mixture_of_other_formulas": [{"formula": "Sc3C4", "space_group": "P4/mnc", "share_of_atoms": 0.714, "formation_energy_eV_per_atom": -0.554, "structure_is_from": "the Materials Project"}, {"formula": "ScSi", "space_group": "Cmcm", "share_of_atoms": 0.245, "formation_energy_eV_per_atom": -0.87, "structure_is_from": "the Materials Project"}, {"formula": "SiC", "space_group": "P6_3mc", "share_of_atoms": 0.041, "formation_energy_eV_per_atom": -0.3, "structure_is_from": "the Materials Project"}], "energy_above_that_mixture_meV_per_atom": 11}, "structure": {"cell": {"a": 8.156, "b": 9.812, "c": 4.639}, "sites": [["Sc", "4c", 0, 0.1062, 0.25], ["Sc", "8g", 0.2267, 0.3796, 0.25], ["Si", "4c", 0, 0.6918, 0.25], ["C", "4c", 0, 0.8836, 0.25], ["C", "8g", 0.2115, 0.6233, 0.25]], "relaxed_in": "r²SCAN", "before_relaxation": {"source": "a calculated one from the Alexandria database", "space_group": "Cmcm", "cell": {"a": 8.179, "b": 9.835, "c": 4.649}, "sites": [["Sc", "4c", 0, 0.1064, 0.25], ["Sc", "8g", 0.2266, 0.3796, 0.25], ["Si", "4c", 0, 0.6917, 0.25], ["C", "4c", 0, 0.8838, 0.25], ["C", "8g", 0.2119, 0.6228, 0.25]]}}, "notes_on_the_results": {"notes": ["Through its 5 C, Sc1 shares edges with 8 Sc, and corners with 4 Sc (Sc–C–Sc 83 to 175°) and 5 Si. Through its 5 C, Sc2 shares edges with 7 Sc and 1 Si, and corners with 6 Sc (Sc–C–Sc 83 to 178°) and 3 Si. Through its 3 C, Si shares edges with 2 Sc, and corners with 11 Sc.", "The relaxed crystal is itself among the listed phases, one from Alexandria.", "No lower state came from starting with parallel or opposed spins.", "Its electrons could fill whole bands, but these overlap the next by at least 0.99 eV."]}, "run_times": {"relaxation_and_ground_state": ["The learned potential PET-MAD, first guess at the structure, which DFT may not use (14 atoms): 13 s on 4 vCPUs (AMD EPYC).", "r²SCAN single point, 2 runs (14 atoms): 11 s (192 k-points, light settings) and 31 s (54 k-points, spin-polarised) on 4 vCPUs (AMD EPYC).", "r²SCAN single point, 10 runs: from 7 s to 18 s (both of those: 14 atoms, 192 k-points, spin-polarised, light settings) on 16 vCPUs (AMD EPYC), summing to 1.8 min.", "r²SCAN relaxation (14 atoms, 200 k-points, 5 steps): 11 s on 16 vCPUs (AMD EPYC).", "r²SCAN single point with band energies (14 atoms, 252 k-points, bands at 222 k-points): 12 s on 16 vCPUs (AMD EPYC).", "Together these used 38 vCPU-minutes."]}}